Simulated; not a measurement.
{"series": "Capture at the levels of La_Zr in zircon, ZrSiO₄", "what_changes": "the charge", "about": "These values are gathered from the members' own records, and the series may have further members that aren't given here. A pair of members is compared in the methods that have both. The methods disagree on it if two put it in opposite orders, each by more than any stated margin, and it's otherwise too close to tell if one is within that margin. Signs are counted likewise. A percentage is null where the mean size is within the margin. Agreement between methods doesn't show that they're right.", "quantities": [{"quantity": "the level above the valence band, in eV", "methods_and_checks": ["DFT, in supercells of 120 to 224 sites, with the screened hybrid HSE06, r²SCAN with 1/ε∞ of exact exchange (DD-r²SCAN), the middle-range hybrid HISS and plain r²SCAN. Each has its own band edges and its own curves, along the line between the two charges' minima. A small v is a vacancy. HSE06's levels passed their lab check, missing 55 measured ones, mostly in Si, Ge and GaN, by 0.13 eV on average (10% of the gap), while HISS's and r²SCAN's failed it. HSE06's differences within a host missed by 0.14 eV, nearly their own mean size, its only three in oxides were about 0.4 eV too shallow, and no gate oxide or silicon nitride was checked."], "members": [{"member": "(+1/0)", "note": "It's outside the gap in r²SCAN.", "HSE06": 0.16, "DD-r²SCAN": 0.76}, {"member": "(0/-1)", "HSE06": 0.5, "DD-r²SCAN": 1.1}], "agreement": {"margin": 0.03, "all methods": {"on_each_member's_sign": {"agree": 2, "disagree": 0}, "on_each_pair's_order": {"disagree": 0}}, "DD-r²SCAN against HSE06": {"on_each_member's_sign": {"agree": 2, "disagree": 0}, "on_each_pair's_order": {"disagree": 0}, "mean_difference": 0.6, "mean_absolute_difference_as_percent_of_the_mean_size": 181.8, "mean_absolute_difference_in_changes_between_members_as_percent_of_their_mean_size": 0.0}}}, {"quantity": "the mean of the two charges' relaxation energies, in eV", "methods_and_checks": ["DFT, in supercells of 120 to 224 sites, with the screened hybrid HSE06, r²SCAN with 1/ε∞ of exact exchange (DD-r²SCAN), the middle-range hybrid HISS and plain r²SCAN. Each has its own band edges and its own curves, along the line between the two charges' minima. A small v is a vacancy. These missed their lab check: 20 in HSE06, mostly in GaN, were too large by 0.17 eV on average (53% of their mean), as an offset and not a factor, though changes within a host were good to 28%."], "members": [{"member": "(+1/0)", "note": "HSE06's, DD-r²SCAN's and HISS's rest on an extended curve.", "DD-r²SCAN": 1.27}, {"member": "(0/-1)", "note": "HSE06's rests on an extended curve."}]}, {"quantity": "the classical barrier to capturing a hole, in eV, where the level is in the gap and the curves give one under 2.5", "methods_and_checks": ["DFT, in supercells of 120 to 224 sites, with the screened hybrid HSE06, r²SCAN with 1/ε∞ of exact exchange (DD-r²SCAN), the middle-range hybrid HISS and plain r²SCAN. Each has its own band edges and its own curves, along the line between the two charges' minima. A small v is a vacancy. These missed their lab check: half of 16 in HSE06 were 0.12 to 2.3 eV where the measured activation energy is under 0.09, so a high one doesn't show that the real capture is slow."], "members": [{"member": "(+1/0)", "note": "HSE06's, DD-r²SCAN's and HISS's rest on an extended curve.", "DD-r²SCAN": 0.03}, {"member": "(0/-1)", "note": "HSE06's, DD-r²SCAN's and HISS's rest on an extended curve.", "DD-r²SCAN": 0.02}]}]}